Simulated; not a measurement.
{"formula": "Ca2Ti3O8", "space_group": "C2/m", "property": "point defect", "of": {"defect": "Nb on Ti's site", "site": ["Ti", "4h", 0, 0.2662, 0.5]}, "method": {"name": "HSE06 supercell at one k-point, with the atoms held where r²SCAN left them after a search in PBEsol, and corrected for its size", "program": "VASP 6.6.1, with our DFT code for the band gap and the permittivities, and pydefect 0.10.1 for the correction", "known_error": "Twenty donors' levels were 0.13 eV from measured ones on average, but the eight deeper than 0.1 eV were 0.3 off and the worst 1.2."}, "notes": ["Charges from +1 to −1 were calculated, in a supercell of 78 atoms whose images lie 10.1 Å apart. There, at one mean-value k-point, away from Γ, VASP relaxed eleven defect structures with PBEsol, and then, with r²SCAN, the best at each charge that the defect held. A relaxation stops, often at its first step in the second functional, once it is predicted to gain under 4 meV more in the first or 8 meV in the second, and that gain is counted. One that runs out of steps may have up to 50 meV left. The size correction (after Kumagai and Oba) uses a static permittivity of 11 to 65 by axis. Of two sites it is on the one that is lowest at a charge of +1, by 0.02 eV in PBEsol. Its other charges were started only there, and on another site its levels may differ.", "Only the nearest neighbours are listed, so longer bonds may be left out.", "In such a compound of Ti, HSE06's gap may be too wide as well as too narrow, and the levels' depths err with it.", "The remaining notes are on the crystal's structure and ground state.", "In a wide-gap oxide of Ti, V, Nb, Ta, Mo or W, the gap in r²SCAN is typically 0 to 15% below the measured edge of absorption, by our tests."], "caution": "Some of these results are doubtful; see the notes after them.", "values": {"host_band_gap_eV": 4.42, "stable_charges": [1, 0], "further_charges_may_be_stable": true, "transition_levels": [{"charges": "+1/0", "above_valence_band_eV": 3.8, "below_conduction_band_eV": 0.62}]}, "structure": {"cell": {"a": 11.134, "b": 6.07, "c": 5.05, "beta": 110.51}, "sites": [["Ca", "4i", 0.2747, 0, 0.8382], ["Ti", "2a", 0, 0, 0], ["Ti", "4h", 0, 0.2662, 0.5], ["O", "4i", 0.0994, 0, 0.4054], ["O", "4i", 0.3965, 0, 0.548], ["O", "8j", 0.1037, 0.2201, 0.8933]], "relaxed_in": "r²SCAN", "starting_structure": "a calculated one from the Materials Project"}, "ground_state": {"method": "r²SCAN", "program": "our DFT code", "energy_above_hull_meV_per_atom": 9, "magnetic_order": "none"}, "notes_on_the_results": {"notes": ["VASP then ran HSE06 on two of the defect's structures and on the perfect cell, with the atoms held. Those are the states that were stable in r²SCAN or might become so, with any other spin that lay lowest in PBEsol but that neither of the two could hold, and the hybrid hasn't tested any other charge. The valence-band top is the perfect cell's highest level, moved by r²SCAN's step from its k-point to the true top, and the gap of 4.4 eV is HSE06's by our DFT code.", "As the Fermi level rises through the gap, the defect's charge goes from +1 to 0. (+1/0) lies 3.80 eV above the valence-band top and 0.62 eV below the conduction-band bottom. No negative state was found to be stable in the gap (but no starting structure put a second electron into the first one's distortion).", "Counting from the valence-band top, the study from r²SCAN's energies, in the same gap, has (+1/0) at 3.62 eV. That study's energy at a charge of 0 isn't plain r²SCAN's, whose self-interaction tends to spread a carrier. The trapped electron's energy is taken from its orbital, as calculated in the same structure without that carrier.", "At a charge of +1, it has 6 O at 1.94 to 2.13 Å, where Ti had 6 O at 1.90 to 2.11 Å. At a charge of 0, with one unpaired electron and 89% of the atoms' spin on one Ti and one Nb, it has 6 O at 1.94 to 2.22 Å, where Ti had 6 O at 1.90 to 2.11 Å.", "With self-interaction taken out, the study in r²SCAN traps an electron 0.80 eV from the conduction-band bottom, at a charge of 0. Methods can differ by half an eV or more on such a carrier, even on one structure.", "Where Nb has a partly filled d or f shell, its levels are less sure, since its structures and spins come from semilocal functionals, and a hybrid too can misplace such a shell. At a charge of −1 the extra electrons spread widely from each of the search's usual starting structures that settled in PBEsol, whose conduction band lies too low. So four distorted starting structures were relaxed again at a k-point where that band lies 0.12 eV higher. None gave a settled structure with those electrons localised in the gap. A DX centre isn't ruled out."]}, "run_times": {"this_property": ["Our DFT code, r²SCAN single point (13 atoms, 60 k-points): 7 s on 4 vCPUs (Intel Xeon 6975P-C).", "Our DFT code, HSE06 single point with band energies (13 atoms, 32 k-points, bands at 7 k-points): 51 s on 16 vCPUs (AMD EPYC).", "Our DFT code, r²SCAN single point with band energies (13 atoms, 135 k-points, bands at 4 k-points): 11 s on 4 vCPUs (AMD EPYC).", "Our DFT code, r²SCAN DFPT Γ-point phonons, permittivity and Born charges with their ground state (13 atoms, 60 k-points, further k-points of its own for the field's response): 38 s on 4 vCPUs (AMD EPYC 9R45).", "pydefect, finite-size charge corrections, 19 runs: 2 to 4 s each on 4 vCPUs (AMD EPYC), summing to 51 s.", "Its runs, timed or not, include those on the perfect crystal, and the semilocal search for the defect's structures."]}}